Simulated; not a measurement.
{"formula": "La2FeAlO6", "space_group": "R-3", "property": "infrared spectrum", "method": {"name": "r²SCAN+U (U = 2.5 eV on Fe), from the harmonic vibrations at Γ and the Born charges, with those charges from Berry phases, and with the electronic permittivity in HSE06", "program": "dft", "known_error": "In our tests of r²SCAN on 200 measured infrared and Raman lines of 41 crystals, half of the frequencies were within 1.6% and nine in ten within 7%, soft ones worst, but no intensity was compared with a measurement; none of those tests was on a magnet."}, "notes": ["In our tests HSE06's electronic permittivity was 5% below the measured one in MnO, and 7 to 25% below PBEsol+U's in four oxides.", "By symmetry, the optical modes are 4Ag + 4Eg, seen in Raman spectra alone; and 5Au + 5Eu, seen in infrared spectra alone.", "Only a few kinds of bond are examined in naming a mode's motion, so it may also stretch others.", "The magnetic order has less symmetry than the atoms, and the modes are averaged over its domains, so any splitting that it causes is left out.", "The lines are at their harmonic, transverse frequencies. Stability away from Γ wasn't calculated. Intensities are areas, averaged over directions and for a mole of the formula as it's written. A relative one has the largest as 100, and is null where symmetry forbids the line. Brackets give the direction of the field that is absorbed. Only the main shares of the kinetic energy are given.", "The remaining notes are on the crystal's structure and ground state.", "In our tests on oxides, the gap in r²SCAN with a U missed measured ones by 0.5 eV on average, and was about as often too wide as too narrow.", "r²SCAN+U can choose the wrong magnetic order, or give one to a crystal that really has none."], "values": {"infrared_active_lines": 10, "strongest_line_cm-1": 309, "its_intensity_km_per_mol": 3092, "total_intensity_km_per_mol": 10289, "highest_polar_longitudinal_frequency_cm-1": 706, "lines": [{"frequency_cm-1": 36, "symmetry": "Eg", "relative_intensity": null, "raman_active": true, "kinetic_energy": "O 88%"}, {"frequency_cm-1": 122, "symmetry": "Ag", "relative_intensity": null, "raman_active": true, "kinetic_energy": "La 99%"}, {"frequency_cm-1": 132, "symmetry": "Au (∥ c)", "relative_intensity": 35, "raman_active": false, "kinetic_energy": "O 49%, La 37%"}, {"frequency_cm-1": 161, "symmetry": "Eg", "relative_intensity": null, "raman_active": true, "kinetic_energy": "La 88%"}, {"frequency_cm-1": 173, "symmetry": "Eu (⊥ c)", "relative_intensity": 57, "raman_active": false, "kinetic_energy": "O 44%, La 36%"}, {"frequency_cm-1": 258, "symmetry": "Ag", "relative_intensity": null, "raman_active": true, "kinetic_energy": "O 100%"}, {"frequency_cm-1": 265, "symmetry": "Eu (⊥ c)", "relative_intensity": 6, "raman_active": false, "kinetic_energy": "O 76%, Fe 19%"}, {"frequency_cm-1": 289, "symmetry": "Au (∥ c)", "relative_intensity": 34, "raman_active": false, "kinetic_energy": "Fe 71%, O 27%"}, {"frequency_cm-1": 309, "symmetry": "Eu (⊥ c)", "relative_intensity": 100, "raman_active": false, "kinetic_energy": "O 53%, Fe 47%"}, {"frequency_cm-1": 382, "symmetry": "Au (∥ c)", "relative_intensity": 0, "raman_active": false, "kinetic_energy": "O 98%"}, {"frequency_cm-1": 413, "symmetry": "Ag", "relative_intensity": null, "raman_active": true, "kinetic_energy": "O 99%"}, {"frequency_cm-1": 446, "symmetry": "Eu (⊥ c)", "relative_intensity": 48, "raman_active": false, "kinetic_energy": "Al 84%", "motion": "stretches Al–O"}, {"frequency_cm-1": 449, "symmetry": "Eg", "relative_intensity": null, "raman_active": true, "kinetic_energy": "O 100%"}, {"frequency_cm-1": 450, "symmetry": "Au (∥ c)", "relative_intensity": 17, "raman_active": false, "kinetic_energy": "Al 84%", "motion": "stretches Al–O"}, {"frequency_cm-1": 462, "symmetry": "Eg", "relative_intensity": null, "raman_active": true, "kinetic_energy": "O 100%"}, {"frequency_cm-1": 573, "symmetry": "Au (∥ c)", "relative_intensity": 15, "raman_active": false, "kinetic_energy": "O 95%", "motion": "stretches Al–O and Fe–O"}, {"frequency_cm-1": 605, "symmetry": "Eu (⊥ c)", "relative_intensity": 20, "raman_active": false, "kinetic_energy": "O 96%", "motion": "stretches Fe–O and Al–O"}, {"frequency_cm-1": 733, "symmetry": "Ag", "relative_intensity": null, "raman_active": true, "kinetic_energy": "O 100%", "motion": "stretches Fe–O and Al–O"}]}, "structure": {"cell": {"a": 5.491, "c": 13.294}, "sites": [["La", "6c", 0, 0, 0.2504], ["Fe", "3a", 0, 0, 0], ["Al", "3b", 0, 0, 0.5], ["O", "18f", 0.01, 0.4496, 0.2481]], "relaxed_in": "r²SCAN+U (U = 2.5 eV on Fe)", "starting_structure": "a calculated one, made by putting other elements into a structure from the Materials Project or the Crystallography Open Database and relaxing it with the learned potential PET-OMat"}, "ground_state": {"method": "r²SCAN+U", "program": "dft", "energy_above_hull_meV_per_atom": 21, "magnetic_order": "antiferromagnetic"}, "notes_on_the_results": {"notes": ["The Born charges, as means over directions and each element's atoms, are 4.32 for La, 3.58 for Fe, 3.44 for Al and −2.61 for O."]}, "run_times": {"this_property": ["r²SCAN+U finite-difference Γ-point phonons with their ground state (20 atoms, 64 k-points, spin-polarised): 7.7 min on 16 vCPUs (Intel Xeon).", "r²SCAN+U single point with Berry-phase polarisation, 31 runs (20 atoms, 144 k-points, spin-polarised): 19 to 71 s each on 16 vCPUs, summing to 22 min.", "HSE06 single point (20 atoms, 24 k-points, spin-polarised): 27 s on 16 vCPUs (Intel Xeon).", "HSE06 DFPT permittivity and Born charges with their ground state (20 atoms, 24 k-points, further k-points of its own for the field's response, spin-polarised): 6.2 min on 32 vCPUs (Intel Xeon).", "Together these used 11 vCPU-hours."]}}